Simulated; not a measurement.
{"formula": "Tl2AcPuS4", "space_group": "P2/m", "property": "relaxed structure and formation energy", "method": {"name": "r²SCAN+rVV10", "program": "dft", "known_error": "On compounds of Pa to Cm in our tests, with or without rVV10, it missed over 50 measured formation enthalpies by 0.07 to 0.08 eV per atom and 147 volumes by 2.2% on average."}, "notes": ["A learned potential took the relaxation's first steps, and DFT finished it. No distortion of lower symmetry was looked for, except any that an order of spins or orbitals brings, so the crystal may be unstable against one.", "The values with spin–orbit coupling rest on a further run, with no atom moved and the spins started along c. All the others leave it out. With Pa to Cm we haven't tested the coupling's effect on the formation energy against measurement, and it can differ much between functionals and between programs.", "The hull is built from a list of measured and predicted phases of these elements, in the same method. Most of those were relaxed by a learned potential and then loosely by DFT, which in a few left the potential's cell as it was.", "In our tests the cohesive energies of Th to Cm missed by up to 1 eV per atom.", "Without spin–orbit coupling, which lowers free atoms of Tl, Pb, Bi and Po, the cohesive energy is too high.", "The density takes Pu's mass number as 244.", "A label such as Tl1 counts that element's sites, in the structure's order.", "Our list of phases has no other structure of this formula, so none was compared.", "A partly filled 5f shell has several states in r²SCAN, and a calculation can end in one that is up to 0.1 eV per atom above the lowest, with another gap and another ranking of the magnetic orders.", "The moments on plutonium are the spins alone, without the orbital moment, which opposes the spin and is usually as large or larger. The real moments on plutonium, and their order, may be quite different, or they may vanish. With five 5f electrons plutonium's real moment is about 1 μB at most, and with six it is zero, so a larger spin here doesn't mean a larger real moment.", "Actinium and plutonium have no stable isotopes, so this crystal is radioactive.", "r²SCAN+rVV10 can choose the wrong magnetic order, or give one to a crystal that really has none."], "caution": "Some of these results are doubtful; see the notes after them.", "values": {"formation_energy_eV_per_atom": -1.605, "energy_above_hull_meV_per_atom": 37, "cohesive_energy_eV_per_atom": 4.67, "band_gap_eV": 0.71, "gap_is_direct": false, "least_direct_gap_eV": 0.8, "density_g_per_cm3": 7.24, "volume_Å3_per_atom": 28.92, "magnetic_order": "ferromagnetic", "kind_of_order_is_decided_in_this_method": false, "net_moment_μB_per_formula_unit": 5.0, "formation_energy_with_spin_orbit_eV_per_atom": -1.555, "band_gap_with_spin_orbit_eV": 0.68, "dimensions_of_bonding": 3, "is_polar": false, "nearest_neighbours_Å": {"Pu–S": 2.83, "Ac–S": 2.96, "Tl–S": 3.21}, "neighbours": {"Tl1": "6 S (4 at 3.32 and 2 at 3.33 Å) [TlS₆ octahedron, angles 80 to 100°]", "Tl2": "6 S at 3.21 Å [TlS₆ octahedron, angles 79 to 101°]", "Ac": "6 S (4 at 2.96 and 2 at 2.97 Å) [AcS₆ octahedron, angles 83 to 97°]", "Pu": "6 S (2 at 2.83 and 4 at 2.84 Å) [PuS₆ octahedron, angles 83 to 97°]", "S1": "1 Pu at 2.83 Å, 2 Ac at 2.96 Å and 3 Tl (2 at 3.21 and 1 at 3.33 Å)", "S2": "2 Pu at 2.84 Å, 1 Ac at 2.97 Å and 3 Tl (1 at 3.21 and 2 at 3.32 Å)"}, "lowest_mixture_of_other_formulas": [{"formula": "TlAc5S8", "space_group": "I-4", "share_of_atoms": 0.35, "formation_energy_eV_per_atom": -2.343, "structure_is_by_analogy": true}, {"formula": "Tl3PuS3", "space_group": "P2_1/m", "share_of_atoms": 0.35, "formation_energy_eV_per_atom": -1.05, "structure_is_from": "Alexandria"}, {"formula": "TlPuS2", "space_group": "R-3m", "share_of_atoms": 0.3, "formation_energy_eV_per_atom": -1.515, "structure_is_from": "Alexandria"}], "energy_above_that_mixture_meV_per_atom": 37}, "structure": {"cell": {"a": 7.4, "b": 4.255, "c": 7.75, "beta": 108.55}, "sites": [["Tl", "1a", 0, 0, 0], ["Tl", "1e", 0.5, 0.5, 0], ["Ac", "1f", 0, 0.5, 0.5], ["Pu", "1g", 0.5, 0, 0.5], ["S", "2m", 0.2515, 0, 0.7115], ["S", "2n", 0.2789, 0.5, 0.2957]], "relaxed_in": "r²SCAN+rVV10", "before_relaxation": {"source": "a calculated one from the Alexandria database", "space_group": "P2/m", "cell": {"a": 7.418, "b": 4.265, "c": 7.838, "beta": 108.29}, "sites": [["Tl", "1a", 0, 0, 0], ["Tl", "1e", 0.5, 0.5, 0], ["Ac", "1f", 0, 0.5, 0.5], ["Pu", "1g", 0.5, 0, 0.5], ["S", "2m", 0.2514, 0, 0.7083], ["S", "2n", 0.2841, 0.5, 0.302]]}}, "notes_on_the_results": {"notes": ["Through its 6 S, Tl1 shares edges with 6 Tl, 4 Ac and 2 Pu, and corners with 6 Pu. Through its 6 S, Tl2 shares edges with 6 Tl, 2 Ac and 4 Pu, and corners with 6 Ac. Through its 6 S, Ac shares edges with 6 Tl, 2 Ac and 4 Pu, and corners with 6 Tl. Through its 6 S, Pu shares edges with 6 Tl, 4 Ac and 2 Pu, and corners with 6 Tl.", "The formation energy is relative to hcp Tl, fcc Ac, distorted δ-Pu (not its usual form, antiferromagnetic in r²SCAN+rVV10, unlike the real metal) and orthorhombic S₈.", "The magnetic order is undecided, since the lowest states are too close to rank with confidence.", "The band gap is indirect, from the zone-boundary point k = (0, 0, 0.5) to the zone-boundary point k = (0, 0.5, 0). Both edges of the gap belong to the majority spin. The least direct gap within one spin lies at the zone-boundary point k = (0, 0.5, 0). r²SCAN puts the filled 5f levels of plutonium too high and the empty ones too low, so the real gap may be much wider than r²SCAN's. Here k is in the reciprocal axes of the conventional cell.", "Spin–orbit coupling changes the gap by at most a third, and on average narrows the direct gaps by under a third of the least one, so the bands are taken not to be inverted by it.", "A run with spin–orbit coupling can settle in several states, so it was started both afresh and from the saved density of a run without the coupling. The two ended 5 meV per Pu atom apart, which is too close to rank. The values with the coupling are those of the start from the density, and the fresh start had a gap of 0.50 eV. These starts can't rule out a still lower state. Each run that read the density was on the DFT code, and its time includes a repeat of the run that saved it."]}, "run_times": {"relaxation_and_ground_state": ["The learned potential PET-OMat, first guess at the structure, which DFT may not use (8 atoms): 9 s on 4 vCPUs (Intel Xeon).", "r²SCAN+rVV10 single point, 7 runs (8 atoms, spin-polarised): from 86 s (48 k-points, light settings) to 2.0 min (48 k-points) on 4 vCPUs (Intel Xeon), summing to 12 min.", "r²SCAN+rVV10 single point, 10 runs (spin-polarised): from 22 s (16 atoms, 3×3×3 k-mesh, light settings) to 2.8 min (16 atoms, 24 k-points, light settings) on 16 vCPUs, summing to 11 min.", "r²SCAN+rVV10 relaxation, 6 runs (spin-polarised): from 2.2 min (16 atoms, 105 k-points, 2 steps) to 5.2 min (16 atoms, 48 k-points, 4 steps) on 16 vCPUs (Intel Xeon), summing to 24 min.", "r²SCAN+rVV10 relaxation (16 atoms, 96 k-points, spin-polarised, 2 steps): 2.7 min on 32 vCPUs (Intel Xeon).", "r²SCAN+rVV10 single point with band energies, 2 runs (8 atoms, 210 k-points, spin-polarised): 33 s (bands at 43 k-points) and 1.9 min (bands at 183 k-points) on 16 vCPUs.", "r²SCAN+rVV10 single point with band energies (8 atoms, 54 k-points, bands at 18 k-points, spin-polarised): 2.1 min on 4 vCPUs (Intel Xeon).", "r²SCAN+rVV10+SOC single point with band energies, 2 runs (8 atoms, 54 k-points): 1.7 min (bands at 18 k-points) and 2.0 min (with a search for the band edges over many further k-points) on 16 vCPUs (AMD EPYC).", "r²SCAN+rVV10+SOC single point with band energies, 2 runs (8 atoms, 54 k-points): 12 min (bands at 18 k-points) and 18 min (with a search for the band edges over many further k-points) on 4 vCPUs (Intel Xeon).", "Together these used 15 vCPU-hours."]}}